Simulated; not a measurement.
{"formula": "CuNiS2", "space_group": "Cmc2_1", "property": "magnetic ground state among collinear orders", "method": {"name": "r²SCAN", "program": "dft", "known_error": "On metals of V to Ni other than oxides and halides in our tests, it told rightly whether a magnet has a net moment or is an antiferromagnet in 82 of 96, made strong magnets' net moments 14% too large on average, and gave moments to 13 of 22 that have no magnetic order. Its competing phases and elements may have used any of our builds. Put on one zero, their energies agreed within 0.13 meV per atom in nine of ten, but about one magnetic run in fifty ended in another state."}, "notes": ["The moments are spins alone, and a site's is that within a sphere whose radius is about 0.4 of its atom's shortest bond.", "A label such as S2 counts that element's sites, in the structure's order.", "Plain r²SCAN's moments in the antiferromagnetic metals that we tested were about right where the measured ones are large, but 1 to 2 μB too high where those are about 2 μB or less. Plain r²SCAN also gives moments, small or large, to many metals that have no magnetic order."], "caution": "Some of these results are doubtful; see the notes after them.", "structure": {"cell": {"a": 3.335, "b": 13.653, "c": 5.743}, "sites": [["Cu", "4a", 0, 0.0724, 0], ["Ni", "4a", 0, 0.3342, 0.0535], ["S", "4a", 0, 0.0813, 0.3833], ["S", "4a", 0, 0.2055, 0.7923]], "relaxed_in": "r²SCAN", "starting_structure": "a calculated one from the Alexandria database"}, "values": {"magnetic_order": "antiferromagnetic", "kind_of_order_is_decided_in_this_method": true, "net_moment_μB_per_formula_unit": 0.0, "site_moments_μB": {"Ni": [0.46, -0.46], "S2": [0.04, -0.04]}, "list_of_orders": [{"order": "the ground state's order (spins opposed in all of the Ni–Ni pairs at 3.33 Å and all at 5.37 Å)", "energy_meV_per_magnetic_atom": -10.7}, {"order": "spins opposed in all of the Ni–Ni pairs at 3.33 Å and half at 5.37 Å", "energy_meV_per_magnetic_atom": -10.7}, {"order": "spins opposed in all of the Ni–Ni pairs at 3.33 Å and none at 5.37 Å", "energy_meV_per_magnetic_atom": -10.7}, {"order": "parallel spins (0.1 μB on Ni)", "energy_meV_per_magnetic_atom": 0}]}, "ground_state": {"method": "r²SCAN", "program": "dft", "energy_above_hull_meV_per_atom": 20}, "notes_on_the_results": {"notes": ["By their coarse meshes of k-points, the list's energies can be several meV off.", "Spins are opposed in all of the Ni–Ni pairs at 3.33 Å and in half at 4.04 Å. The spins form (110) layers 1.1 to 2.2 Å apart, two up and two down. DFT often gives a metal weak moments that the real one lacks, so this one's may not be real.", "This is the lowest state found from 11 collinear starts. The list's distances and energies, per Ni, are from rougher runs with fewer k-points, on the structure relaxed from parallel spins. With the two compared states relaxed and with the full k-points, this state lies 13.4 meV per Ni below the state without moments. The list leaves out the state without moments, which lies at +0.6.", "The ground state's bands, in r²SCAN, touch or overlap only slightly, and that functional can close a real gap."]}}